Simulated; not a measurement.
{"fragment": "SiBr2I", "formula": "SiBr2I", "face": "ScSi(010)", "about": "Part of a network of reactions for the thermal atomic layer deposition of ScSi on itself. The slab was cut from the crystal at rev-vdW-DF2's lattice (a = 3.975, b = 9.870, c = 3.658 Å), and is 7.6 Å thick, with its lowest 50% of atoms held and Sc and Si outermost. In rev-vdW-DF2 it had the lowest surface energy of 26 endings of 9 low-index faces that aren't polar, each in its smallest cell, at chemical potentials midway between those of the film's equilibria with its two neighbouring solids. In rev-vdW-DF2's tests of this slab with Cl, CO and an adatom, a finer k-mesh than the energies' moved an energy of adsorption by up to 0.01 eV (0.6%), a wider cell (where the site was the same) by 0.007 eV (0.3%), and more held layers by 0.02 eV (1.1%), where the percentages are of those energies' mean size. Its low work function can bring the program's warning of density in the vacuum, but 7.5 Å more vacuum moved the energies of HN(CH₃)₂, CH₃ and Br by at most 0.001 eV (0.1% of their binding).", "method": "Plane-wave PAW DFT. rev-vdW-DF2 made the structures and vibrations, from starts that learned potentials proposed, and r²SCAN+rVV10, optB88-vdW and RPBE are single points on those structures. optB88-vdW is close kin to rev-vdW-DF2, so their agreement shows little, and RPBE has no dispersion, so it binds large fragments too weakly. A star marks what is adsorbed. Each fragment is alone in its cell on a clean face, where a film that grows is crowded and rough. Energies are electronic, with no zero-point energy unless they say so. The slab is Sc32Si32, with its lowest 32 atoms held, in a cell of 1.16 nm² by 25 Å, with a dipole correction. Its k-mesh is 2×2 shifted for structures and 3×3 for energies, which are extrapolated from a Gaussian smearing of 0.2 eV. Each energy had a search for lower electronic states. rev-vdW-DF2's also tested for a magnet, and the other methods have spin only where it found one. Free molecules and solids were relaxed in rev-vdW-DF2 too, in cells and meshes of their own, and each method has one cutoff for them and the slab. Atoms count as bonded within 1.22 times the sum of their covalent radii plus 0.1 Å, and hollows of different stacking aren't told apart. Wavenumbers are with the slab held still, so by the reduced mass the stretch of a bond to one of its atoms is too low, by up to about half where that atom is much the lighter.", "search": "The learned potential PET-MAD relaxed 112 starts, which were made by docking it at random sites. It then tried 64 changes to the lowest. Another learned potential relaxed 144 more starts. DFT relaxed 6 of the proposed structures.", "known_errors": ["Against 9 binding energies of H, O and small molecules on Ru, Rh and Ir, derived from measurements, the mean absolute error was 0.33 eV (29% of the mean size) in rev-vdW-DF2, 0.49 (43%) in r²SCAN+rVV10, 0.33 (29%) in optB88-vdW and 0.29 (25%) in RPBE. In rev-vdW-DF2, all of them were too strong. RPBE's error is mostly that of NH₃ and two alkanes, which it binds too weakly or not at all. In rev-vdW-DF2, 7 differences between them of over 0.2 eV (0.61 on average) were 25% off, and 100% had the right sign. So rev-vdW-DF2 missed our pass mark (0.2 eV and 25%, with differences under 50% off and 85% right in sign). Trends between faces are barely tested. No measured case had a halogen, a precursor or a large ligand, or was on Mo or a compound.", "A random 75 early fragments were searched again, about three times as hard and from another seed. In rev-vdW-DF2 that found a state over 0.1 eV lower (3% of a mean formation energy) in 6 of them, by at most 0.8 eV. The larger ones among them had had about 50 to 65 starts on PET-MAD, where later ones have 112."], "first_starts_that_became_something_else_on_PET-MAD": {"2 Br* + I* + Si*": 88}, "formation_energy_eV": {"reaction": "2 HBr(g) + SiH4(g) + HI(g) → SiBr2I* + 3.5 H2(g)", "rev-vdW-DF2": -5.03, "r²SCAN+rVV10": -5.09, "optB88-vdW": -5.22, "RPBE": -3.82, "range": "1.40 eV, 29% of their mean size (0.19 eV without RPBE)", "signs": "agree"}, "in_rev-vdW-DF2": {"bonded": "Br to 1 Sc; Si to 1 Sc; I to 2 Sc", "bonds_to_the_slab_Å": {"Br1–Sc(s)": [2.72], "Si2–Sc(s)": [2.73], "I4–Sc(s)": [3.05, 3.11]}, "own_bonds_Å": {"Br1–Si2": 2.49, "Si2–Br3": 2.31, "Si2–I4": 2.82}, "bader_charge_e": -1.05, "bader_charges_e": {"Br1": -0.63, "Si2": 0.75, "Br3": -0.64, "I4": -0.53}, "work_function_eV": {"clean": 2.93, "with_it": 4.02}, "d_band_centre_of_the_bonded_atoms_when_clean_eV": 1.38, "largest_move_of_a_slab_atom_Å": 0.12, "wavenumbers_cm-1": "24 35 36 44 66 77 86 98 116 173 234 339", "poses_and_their_eV_above_it_on_the_structures_mesh": [["Br to 1 Sc; Si to 1 Sc; I to 2 Sc", 0.0], ["Br to 2 Sc; Si to 1 Sc; I to 1 Sc", 0.06], ["Br to 1 Sc; Si to 1 Sc and 1 Si; Br to 2 Sc", 0.09]], "structure_Å": "Br1 0.00 0.00 2.80; Si2 2.12 1.21 2.32; Br3 2.53 2.03 4.44; I4 3.64 -1.15 2.61; Sc(s) -0.41 0.04 0.11; Sc(s) 2.06 2.70 0.04; Sc(s) 2.54 -2.61 0.09; Sc(s) 4.92 0.00 0.09"}, "doubts": ["Some of these results are doubtful; see the notes after them."], "notes_on_the_results": {"doubts": ["In DFT 1 of its 6 starts didn't stay whole, and the lowest of those became SiBr* + Br* + I*, so this minimum may be a high and short-lived one, whose energy is no guide to how strongly the face binds it."]}, "run_times": ["a search for a fragment's poses with the learned potential PET-MAD (68 atoms): 666 s on 16 vCPUs (Intel Xeon).", "relaxations with a learned potential, and not DFT (68 atoms): 16 s on one shared H100.", "rev-vdW-DF2 relaxation of a slab, 7 runs (64 to 68 atoms): 61 to 216 s each on 16 vCPUs (AMD EPYC, Intel Xeon).", "rev-vdW-DF2 single point on a slab, with a search for lower electronic states, 4 runs (64 to 68 atoms): 26 to 401 s each on 16 vCPUs (AMD EPYC, Intel Xeon).", "r²SCAN+rVV10 single point on a slab, with a search for lower electronic states, 2 runs (64 to 68 atoms): 99 to 150 s each on 16 vCPUs (AMD EPYC).", "optB88-vdW single point on a slab, with a search for lower electronic states, 2 runs (64 to 68 atoms): 34 to 55 s each on 16 vCPUs (AMD EPYC).", "RPBE single point on a slab, with a search for lower electronic states, 2 runs (64 to 68 atoms): 48 to 69 s each on 16 vCPUs (Intel Xeon).", "rev-vdW-DF2 force constants of an adsorbate by finite differences in the DFT code (68 atoms): 229 s on 16 vCPUs (AMD EPYC)."]}